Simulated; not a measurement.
{"formula": "CdSiAsP", "space_group": "I2_12_12_1", "property": "self-trapping of a carrier as a small polaron", "of": {"carrier": "hole"}, "method": {"name": "r²SCAN supercell at one k-point, searched from several distortions in PBEsol, with the carrier's self-interaction avoided by taking its energy from an orbital of the distorted, neutral cell and its forces from a run with a twentieth of it", "program": "VASP 6.6.1, with our DFT code for the permittivities", "known_error": "In 34 cases in oxides and halides, of which only three were free holes, it agreed with measurement on whether a carrier traps itself."}, "notes": ["A starting distortion around a single atom was calculated for As and P, and for no other element.", "The remaining notes are on the crystal's structure and ground state.", "The gap in r²SCAN is typically 20 to 30% too narrow, by our tests."], "structure": {"cell": {"a": 5.766, "b": 5.846, "c": 10.705}, "sites": [["Cd", "4c", 0, 0.25, 0.1173], ["Si", "4c", 0, 0.25, 0.6208], ["As", "4a", 0.2884, 0, 0.25], ["P", "4b", 0.25, 0.5485, 0]], "relaxed_in": "r²SCAN", "starting_structure": "a calculated one, made by putting other elements into a structure from the Materials Project or the Crystallography Open Database and relaxing it with the learned potential PET-OMat"}, "values": {"trapping_energy_eV": 0.0}, "ground_state": {"method": "r²SCAN", "program": "our DFT code", "energy_above_hull_meV_per_atom": 6, "magnetic_order": "none"}, "notes_on_the_results": {"notes": ["The supercell has 48 atoms, and its images lie 10.7 Å apart. In that cell, at one mean-value k-point, away from Γ, VASP relaxed two starting distortions with PBEsol, in which none bound the hole, and then the likeliest of them with r²SCAN. In r²SCAN, at that k-point, the undistorted cell's highest filled orbital is 43% on As, 37% on P and 14% on Cd, counting only what lies within spheres about the atoms.", "No self-trapped hole was found. From the likeliest starting structure it spread too far to count as localised in both functionals, even when the forces that it exerts on the atoms were artificially increased. So the trapping energy is given as 0. A large polaron, wider than the cell, isn't ruled out."]}, "run_times": {"this_property": ["Our DFT code, r²SCAN single point (8 atoms, 72 k-points): 8 s on 4 vCPUs (AMD EPYC).", "Our DFT code, r²SCAN DFPT Γ-point phonons, permittivity and Born charges with their ground state (8 atoms, 128 k-points, further k-points of its own for the field's response): 43 s on 16 vCPUs (AMD EPYC)."]}}